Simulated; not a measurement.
{"formula": "Tl3PmTb2S6", "space_group": "C2/m", "property": "relaxed structure and formation energy", "method": {"name": "r²SCAN+rVV10", "program": "our DFT code"}, "notes": ["A learned potential took the relaxation's first steps, and DFT finished it. No distortion of lower symmetry was looked for, except any that an order of spins or orbitals brings, so the crystal may be unstable against one.", "The values with spin–orbit coupling rest on a further run, with no atom moved. All the others leave it out. In our tests on six compounds, our DFT code and VASP differed by 0.01 eV per atom on average in the coupling's effect on the formation energy.", "The hull is built from a list of measured and predicted phases of these elements, in the same method. Most of those were relaxed by a learned potential and then loosely by DFT, which in a few left the potential's cell as it was.", "The density takes Pm's mass number as 145.", "A label such as Tl1 counts that element's sites, in the structure's order.", "Our list of phases has no other structure of this formula, so none was compared.", "Pm and Tb are calculated as trivalent, with their 4f electrons held in the core, so those moments and levels are left out. Their PAW files are pslibrary's, regenerated with an added f projector that was set by agreement with VASP.", "Holding 4f in the core leaves false steps in formation energy from one lanthanide to the next. The energy above the hull mostly cancels these steps. A frozen 4f shell overstates the lanthanides' contraction. In our r²SCAN tests against measured cells, insulators' volumes were typically 2% too large with Pr or Nd and 1 to 2% too small with Dy to Tm, against 0.5% too large with Y, La or Lu.", "Promethium has no stable isotope, so this crystal is radioactive.", "The gap in r²SCAN+rVV10 is typically 20 to 30% too narrow, by our tests.", "Its values with spin–orbit coupling are our DFT code's without it, plus the changes that VASP finds in r²SCAN, since our DFT code can't add it with our PAW files that hold 4f electrons in the core."], "structure": {"cell": {"a": 7.001, "b": 12.124, "c": 7.805, "beta": 107.39}, "sites": [["Tl", "2a", 0, 0, 0], ["Tl", "4g", 0, 0.3343, 0], ["Pm", "2d", 0, 0.5, 0.5], ["Tb", "4h", 0, 0.1667, 0.5], ["S", "4i", 0.2277, 0, 0.7016], ["S", "8j", 0.2376, 0.3302, 0.7031]], "relaxed_in": "r²SCAN+rVV10", "before_relaxation": {"source": "a calculated one from the Alexandria database", "space_group": "C2/m", "cell": {"a": 7.075, "b": 12.252, "c": 7.874, "beta": 107.43}, "sites": [["Tl", "2a", 0, 0, 0], ["Tl", "4g", 0, 0.3338, 0], ["Pm", "2d", 0, 0.5, 0.5], ["Tb", "4h", 0, 0.1666, 0.5], ["S", "4i", 0.2274, 0, 0.6993], ["S", "8j", 0.2364, 0.3304, 0.7004]]}}, "values": {"formation_energy_eV_per_atom": -1.72, "energy_above_hull_meV_per_atom": 1, "band_gap_eV": 1.81, "gap_is_direct": false, "least_direct_gap_eV": 2.21, "density_g_per_cm3": 6.66, "volume_Å3_per_atom": 26.34, "magnetic_order_without_4f_moments": "none", "formation_energy_with_spin_orbit_eV_per_atom": -1.685, "band_gap_with_spin_orbit_eV": 1.76, "least_direct_gap_with_spin_orbit_eV": 2.03, "dimensions_of_bonding": 3, "is_polar": false, "nearest_neighbours_Å": {"Tb–S": 2.76, "Pm–S": 2.81, "Tl–S": 3.19}, "neighbours": {"Tl1": "6 S (2 at 3.19 and 4 at 3.23 Å) [TlS₆ octahedron, angles 77 to 103°]", "Tl2": "6 S (2 at 3.19 and 4 at 3.23 Å) [TlS₆ octahedron, angles 77 to 103°]", "Pm": "6 S (2 at 2.81 and 4 at 2.82 Å) [PmS₆ octahedron, angles 86 to 94°]", "Tb": "6 S at 2.76 Å [TbS₆ octahedron, angles 86 to 93°]", "S1": "2 Tb at 2.76 Å, 1 Pm at 2.81 Å and 3 Tl (1 at 3.19 and 2 at 3.23 Å)", "S2": "2 Tb at 2.76 Å, 1 Pm at 2.82 Å and 3 Tl (1 at 3.19 and 2 at 3.23 Å)"}, "lowest_mixture_of_other_formulas": [{"formula": "TlTbS2", "space_group": "R-3m", "share_of_atoms": 0.667, "formation_energy_eV_per_atom": -1.734, "structure_is_from": "the Materials Project"}, {"formula": "TlPmS2", "space_group": "R-3m", "share_of_atoms": 0.333, "formation_energy_eV_per_atom": -1.695, "structure_is_by_analogy": true}], "energy_above_that_mixture_meV_per_atom": 1}, "notes_on_the_results": {"notes": ["Through its 6 S, each Tl shares edges with 6 Tl, 2 Pm and 4 Tb, and corners with 2 Pm and 4 Tb. Through its 6 S, Pm shares edges with 6 Tl and 6 Tb, and corners with 6 Tl. Through its 6 S, Tb shares edges with 6 Tl, 3 Pm and 3 Tb, and corners with 6 Tl.", "The formation energy is relative to hcp Tl, double hcp Pm, hcp Tb (taken without spin, though weak 5d moments would lower that metal by about 20 meV per atom in r²SCAN with 4f frozen) and orthorhombic S₈.", "No moments survive from a start with parallel spins.", "The band gap is indirect, from the zone-boundary point k = (0, 0, 0.5) to the zone-boundary point k = (0.5, 0.5, −0.5). The least direct gap lies at the zone-boundary point k = (0, 0, 0.5). Here k is in the reciprocal axes of the conventional cell.", "In VASP's r²SCAN, the gap with spin–orbit coupling is 1.82 eV, against 1.87 eV without it."], "on_the_method": {"known_error": "On compounds with a large volume per atom in our tests, it missed measured formation enthalpies by 0.06 eV per atom and volumes by 1.7% on average. Its competing phases and elements may have used any of our builds. Put on one zero, their energies agreed within 0.13 meV per atom in nine of ten, but about one magnetic run in fifty ended in another state."}}, "run_times": {"relaxation_and_ground_state": ["The learned potential PET-OMat, first guess at the structure, which DFT may not use (12 atoms): 9 s on 4 vCPUs (AMD EPYC).", "Our DFT code, r²SCAN+rVV10 single point (12 atoms, 30 k-points, spin-polarised): 19 s on 4 vCPUs (Intel Xeon).", "Our DFT code, r²SCAN+rVV10 relaxation, 2 runs (12 atoms): 6 s (135 k-points, 3 steps) and 11 s (30 k-points, 6 steps) on 16 vCPUs.", "Our DFT code, r²SCAN+rVV10 single point with band energies (12 atoms, 30 k-points, bands at 77 k-points): 4 s on 16 vCPUs (AMD EPYC).", "Our DFT code, r²SCAN+rVV10 single point with band energies (12 atoms, 30 k-points, bands at 29 k-points): 29 s on 4 vCPUs (Intel Xeon)."]}}